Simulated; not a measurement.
{"formula": "NaCrZr2F11", "space_group": "C2/m", "property": "relaxed structure and formation energy", "method": {"name": "r²SCAN+U (U = 1 eV on Cr)", "program": "dft", "known_error": "On oxides and halides with a U in our tests, it missed measured formation enthalpies by 0.03 eV per atom and volumes by 1% on average. Its competing phases and elements may have used any of our builds. Put on one zero, their energies agreed within 0.13 meV per atom in nine of ten, but about one magnetic run in fifty ended in another state."}, "notes": ["A learned potential took the relaxation's first steps, and DFT finished it. No distortion of lower symmetry was looked for, except any that an order of spins or orbitals brings, so the crystal may be unstable against one.", "The hull is built from a list of measured and predicted phases of these elements, in the same method. Most of those were relaxed by a learned potential and then loosely by DFT, which in a few left the potential's cell as it was.", "The energies of the metals with a U, and of O₂, F₂ and Cl₂, each have a shift that is fitted to measured formation enthalpies.", "In our tests on fluorides of Cr and Co, the method favoured the metal's higher valence by about 0.2 eV per metal atom, which bears on the energy above the hull.", "A label such as F1 counts that element's sites, in the structure's order.", "The formation energy is relative to bcc Na, Cr's fitted energy, ω-Zr (not its usual form) and F₂'s fitted energy.", "Our list of phases has no other structure of this formula, so none was compared.", "Its gap is called direct or indirect in the zone of the magnetic cell, which is twice as large as the crystal's primitive cell and folds its bands.", "In our tests on five chlorides and bromides, the gap in r²SCAN with a U was up to 1.5 eV too narrow. We have tested no fluoride, whose gap may be several eV too narrow.", "r²SCAN+U can choose the wrong magnetic order, or give one to a crystal that really has none."], "caution": "Some of these results are doubtful; see the notes after them.", "values": {"formation_energy_eV_per_atom": -3.663, "energy_above_hull_meV_per_atom": 14, "band_gap_eV": 1.81, "gap_is_direct": true, "least_direct_gap_eV": 1.81, "density_g_per_cm3": 3.55, "volume_Å3_per_atom": 14.56, "magnetic_order": "antiferromagnetic", "kind_of_order_is_decided_in_this_method": true, "net_moment_μB_per_formula_unit": 0.0, "dimensions_of_bonding": 3, "is_polar": false, "nearest_neighbours_Å": {"Zr–F": 1.95, "Cr–F": 1.98, "Na–F": 2.2}, "neighbours": {"Na": "8 F (2 at 2.20, 2 at 2.26 and 4 at 2.75 Å) [distorted NaF₈ hexagonal bipyramid]", "Cr": "6 F (2 at 1.98 and 4 at 2.16 Å) [CrF₆ octahedron, angles 84 to 96°]", "Zr": "7 F at 1.95 to 2.15 Å [ZrF₇ pentagonal bipyramid]", "F1": "2 Zr at 2.11 Å (180° apart)", "F2": "2 Zr at 2.15 Å and 1 Na at 2.26 Å", "F3": "1 Cr at 1.98 Å and 1 Zr at 2.06 Å (Cr–F–Zr 170°)", "F4": "1 Zr at 1.95 Å and 1 Na at 2.20 Å", "F5": "1 Zr at 2.04 Å, 1 Cr at 2.16 Å (Zr–F–Cr 146°) and 1 Na at 2.75 Å"}, "shortest_distances_of_other_pairs_Å": {"Zr–Zr": 3.63, "Na–Zr": 3.86, "Na–Cr": 3.93}, "lowest_mixture_of_other_formulas": [{"formula": "Na7Zr6F31", "space_group": "R3", "share_of_atoms": 0.419, "formation_energy_eV_per_atom": -3.789, "structure_is_from": "the Materials Project"}, {"formula": "ZrF4", "space_group": "P2_1/c", "share_of_atoms": 0.381, "formation_energy_eV_per_atom": -4.062, "structure_is_from": "the Materials Project"}, {"formula": "CrF3", "space_group": "R-3c", "share_of_atoms": 0.178, "formation_energy_eV_per_atom": -3.044, "structure_is_from": "the Materials Project"}, {"formula": "Cr", "share_of_atoms": 0.022}], "energy_above_that_mixture_meV_per_atom": 14}, "structure": {"cell": {"a": 9.12, "b": 6.821, "c": 7.86, "beta": 116.66}, "sites": [["Na", "2a", 0, 0, 0], ["Cr", "2c", 0, 0, 0.5], ["Zr", "4i", 0.4929, 0, 0.7653], ["F", "2d", 0, 0.5, 0.5], ["F", "4g", 0, 0.3307, 0], ["F", "4i", 0.2413, 0, 0.6529], ["F", "4i", 0.2679, 0, 0.1078], ["F", "8j", 0.0245, 0.2113, 0.3096]], "relaxed_in": "r²SCAN+U (U = 1 eV on Cr)", "before_relaxation": {"source": "a calculated one from the Open Quantum Materials Database", "space_group": "C2/m", "cell": {"a": 8.988, "b": 6.636, "c": 7.751, "beta": 116.59}, "sites": [["Na", "2a", 0, 0, 0], ["Cr", "2c", 0, 0, 0.5], ["Zr", "4i", 0.4973, 0, 0.7677], ["F", "2d", 0, 0.5, 0.5], ["F", "4g", 0, 0.3253, 0], ["F", "4i", 0.2417, 0, 0.6525], ["F", "4i", 0.2589, 0, 0.0947], ["F", "8j", 0.0245, 0.2019, 0.3083]]}}, "notes_on_the_results": {"notes": ["The lowest orders that were compared lie within 1 meV per magnetic atom of each other, so in this method the crystal would order only below about 10 K, if at all, unless other pairs of spins couple more strongly.", "Through its 8 F, Na shares edges with 2 Cr and 4 Zr, and corners with 2 Zr. Through its 6 F, Cr shares edges with 2 Na, and corners with 6 Zr. Through its 7 F, Zr shares edges with 2 Na and 1 Zr, and corners with 1 Na, 3 Cr and 1 Zr.", "The lowest calculated mixture of competing phases rests on the fitted energy of Cr, with which that metal's compounds are usually off by 0.1 eV for each of its atoms, and seldom by over 0.3. Alloys and other metal-rich compounds of Cr are left out in r²SCAN+U, and one of them might lower the mixture.", "Occupations of the d shells' natural orbitals, out of 1 for each spin, with U = 1 eV on Cr: Cr, majority 0.99, 0.98 × 2, 0.97, 0.14 and minority 0.11, 0.07, 0.04 × 2, 0.03.", "The electrons with a U may settle in several states, and this is the lowest that a search found in this cell."]}, "run_times": {"relaxation_and_ground_state": ["The learned potential PET-OMat, first guess at the structure, which DFT may not use (15 atoms): 10 s on 4 vCPUs (AMD EPYC).", "r²SCAN+U single point, 9 runs (spin-polarised): from 19 s (15 atoms, 36 k-points, light settings) to 60 s (30 atoms, 18 k-points, light settings) on 4 vCPUs (Intel Xeon), summing to 5.2 min.", "r²SCAN+U single point, 7 runs (spin-polarised): from 10 s (30 atoms, 18 k-points, light settings) to 47 s (30 atoms, 96 k-points) on 16 vCPUs, summing to 2.6 min.", "r²SCAN+U search for the lowest filling of the orbitals, 2 runs (spin-polarised, light settings): 14 s (15 atoms, 12 k-points) and 26 s (30 atoms, 6 k-points) on 4 vCPUs (Intel Xeon).", "r²SCAN+U relaxation (15 atoms, 48 k-points, spin-polarised, 7 steps): 15 s on 16 vCPUs (Intel Xeon).", "r²SCAN+U single point with band energies, 2 runs (30 atoms, 96 k-points, spin-polarised): 61 s (bands at 74 k-points) and 83 s (bands at 115 k-points) on 16 vCPUs (Intel Xeon).", "Together these used 1.8 vCPU-hours."]}}